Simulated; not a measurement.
{"formula": "KYP2O7", "space_group": "P2_1/c", "property": "refractive index and optical absorption", "method": {"name": "r²SCAN by independent particles, moved to HSE06's gap, without excitons, local fields, phonons or spin–orbit coupling", "program": "dft", "known_error": "In our tests on 54 crystals with direct gaps over 1.2 eV, it missed the refractive index measured below the gap by 3% on average, while Abbe numbers were about a quarter too high, and absorption near the edge was often only half the measured."}, "notes": ["The onsets share the error of HSE06's gap. In our tests on 19 crystals other than halides to which it gave over 6 eV, HSE06 missed the measured gap, mostly an edge of absorption, by 0.65 eV on average, and was usually too narrow.", "The remaining notes are on the crystal's structure and ground state.", "The gap in r²SCAN is typically 20 to 30% too narrow, by our tests."], "values": {"refractive_index_at_long_wavelengths": 1.56, "electronic_permittivity": 2.42, "refractive_index_at_589_nm": 1.57, "refractive_index_at_589_nm_by_polarisation": {"at 7° from a": 1.56, "along b": 1.57, "nearly perpendicular to the ab plane": 1.57}, "birefringence_at_long_wavelengths": 0.016, "birefringence_at_589_nm": 0.017, "abbe_number": 72, "onset_of_direct_absorption_at_1_per_μm_eV": 7.98, "onset_above_band_gap_eV": 1.08, "onset_of_direct_absorption_at_10_per_μm_eV": 8.3, "direct_absorption_at_589_nm_per_μm": 0, "efficiency_of_an_ideal_solar_cell_0.5_μm_thick_by_direct_absorption_percent": 0.0}, "structure": {"cell": {"a": 7.596, "b": 10.992, "c": 8.632, "beta": 107.6}, "sites": [["K", "4e", 0.1715, 0.1799, 0.0739], ["Y", "4e", 0.231, 0.5933, 0.2502], ["P", "4e", 0.1278, 0.6052, 0.8088], ["P", "4e", 0.4448, 0.6455, 0.6937], ["O", "4e", 0.0128, 0.5042, 0.7052], ["O", "4e", 0.0676, 0.7302, 0.7348], ["O", "4e", 0.128, 0.5982, 0.983], ["O", "4e", 0.334, 0.6152, 0.5205], ["O", "4e", 0.3376, 0.582, 0.8093], ["O", "4e", 0.365, 0.0876, 0.7553], ["O", "4e", 0.4584, 0.7196, 0.2341]], "relaxed_in": "r²SCAN", "starting_structure": "a calculated one from the Materials Project"}, "ground_state": {"method": "r²SCAN", "program": "dft", "energy_above_hull_meV_per_atom": 10, "magnetic_order": "none"}, "notes_on_the_results": {"notes": ["Every transition is moved up by 1.09 eV, which makes the least direct gap 6.99 eV, as in HSE06. The band gap in HSE06 is 6.91 eV, and without phonons nothing is absorbed between the two.", "The transition across r²SCAN's least direct gap, at Γ, is forbidden or nearly so: its Kane energy 2|p|²/m is under 0.01 eV. The first transition at that point whose mean Kane energy is 1 eV or more lies 1.50 eV higher.", "Direct absorption that is under 1 per μm, but can still matter in a thick piece, begins at the least direct gap of 6.99 eV.", "Some polarisation reaches 1 per μm at 7.94 eV, and at 8.04 eV all of them do, a spread of 0.10 eV. The first polarisation lies along b and the last perpendicular to the bc plane, 90° apart.", "Up to 14 eV, the mean ε₂, smoothed by 0.1 eV, has peaks of 2.0 at 8.7 eV and 2.7 at 11.1 eV."]}, "run_times": {"this_property": ["HSE06 single point with band energies (44 atoms, 8 k-points, bands at 4 k-points): 32 s on 32 vCPUs (AMD EPYC).", "r²SCAN single point with independent-particle optics (44 atoms, 36 k-points, 315 bands, k·p interpolation between the k-points): 65 s on 16 vCPUs (AMD EPYC).", "r²SCAN single point with independent-particle optics (44 atoms, 36 k-points, 1 k-point for the optics, 115 empty bands): 34 s on 16 vCPUs (AMD EPYC).", "Together these used 43 vCPU-minutes."]}}